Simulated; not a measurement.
{"formula": "La2ZnPdO6", "space_group": "P2_1/c", "property": "lattice thermal conductivity", "of": {"temperature_K": 300}, "method": {"name": "the phonons' Boltzmann equation with three-phonon, four-phonon and isotope scattering, and wave-like tunnelling between branches, on forces from r²SCAN", "program": "The DFT code, phono3py 4.13 and FourPhonon 1.3, with our own scripts for the force constants", "known_error": "In our test of r²SCAN near 300 K on 44 crystals that are bonded in three dimensions, it lay typically 13% above single crystals' measured values and 50% above polycrystals', and one in ten was off by a factor of 2."}, "notes": ["The crystal is taken as perfectly ordered, and any mixing of its elements on one kind of site, as in a solid solution, would usually lower the conductivity, and greatly if their masses differ widely.", "The conductivity is a mean over directions, for the perfect lattice as it is at 0 K, whether or not that survives to this temperature.", "The force constants were fitted to the forces in 70 randomly displaced supercells, with Born charges found by perturbation theory with r²SCAN.", "The strongest bonds set the cubic forces' share, which says little of a loosely held atom.", "The carriers' medians are weighted by the heat that each mode carries, and that of the free path needn't be the product of the other two. These medians follow whichever modes still carry the heat, so more scattering can raise them.", "Branches are counted from the lowest at each wavevector.", "The phonons' mesh has 315 wavevectors, and a listed mode's share of the heat is that of all its equivalent wavevectors together. The modes nearest Γ also stand for the longer waves that the mesh misses, so their shares, and those of the lowest frequencies, depend on the mesh.", "Tunnelling between branches is in the conductivity, and is left out of the shares of the heat and of the medians.", "Wavevectors q are in the reciprocal axes of the conventional cell.", "The remaining notes are on the crystal's structure and ground state.", "The gap of an oxide of Zn, Cd, In or tetravalent Sn in r²SCAN is often half the real one."], "values": {"conductivity_W_per_m_K": 3.9, "conductivity_by_axis_W_per_m_K": {"a": 4.2, "b": 3.3, "c": 4.3}, "principal_conductivities_W_per_m_K": [3.3, 4.1, 4.3], "isotopically_pure_conductivity_W_per_m_K": 3.9, "conductivity_in_100_nm_grains_W_per_m_K": 2.8, "conductivity_by_axis_within_one_100_nm_grain_W_per_m_K": {"a": 2.9, "b": 2.5, "c": 2.9}, "frequency_below_which_heat_is_carried_in_100_nm_grains_cm-1": {"50%": 64, "90%": 210}, "percent_of_heat_by_the_lowest_three_branches_in_100_nm_grains": 65, "lattice_thermal_diffusivity_mm2_per_s": 1.4, "isochoric_heat_capacity_MJ_per_m3_K": 2.72, "heat_carriers": {"median_free_path_nm": 40, "median_speed_km_per_s": 2.7, "median_lifetime_ps": 12, "percent_of_heat_capacity_that_carries_half_the_heat": 0.49}, "frequency_below_which_heat_is_carried_cm-1": {"50%": 51, "90%": 167}, "percent_of_heat_by_frequency_cm-1": {"0 to 50": 50, "50 to 100": 33, "100 to 150": 5, "150 to 200": 5, "200 to 250": 2, "250 to 300": 1, "over 300": 5}, "percent_of_heat_by_branch": {"1": 22, "2": 25, "3": 28, "4": 2, "5": 3, "6": 1, "7 to 60": 18}, "modes_that_carry_the_most_heat": [{"branch": 3, "at": "q = (1/9, 0, −1/5)", "equivalent_wavevectors": 2, "frequency_cm-1": 45, "speed_km_per_s": 5.7, "lifetime_ps": 37, "percent_of_heat": 6.0}, {"branch": 3, "at": "q = (1/9, 0, 0)", "equivalent_wavevectors": 2, "frequency_cm-1": 47, "speed_km_per_s": 5.6, "lifetime_ps": 31, "percent_of_heat": 5.2}, {"branch": 3, "at": "q = (0, 0, 1/5)", "equivalent_wavevectors": 2, "frequency_cm-1": 49, "speed_km_per_s": 5.6, "lifetime_ps": 18, "percent_of_heat": 3.1}, {"branch": 3, "at": "q = (1/9, 1/7, −1/5)", "equivalent_wavevectors": 4, "frequency_cm-1": 64, "speed_km_per_s": 5.1, "lifetime_ps": 12, "percent_of_heat": 3.0}, {"branch": 3, "at": "q = (0, 1/7, 1/5)", "equivalent_wavevectors": 4, "frequency_cm-1": 65, "speed_km_per_s": 4.6, "lifetime_ps": 13, "percent_of_heat": 2.7}, {"branch": 3, "at": "q = (1/9, 1/7, 0)", "equivalent_wavevectors": 4, "frequency_cm-1": 64, "speed_km_per_s": 5.0, "lifetime_ps": 10, "percent_of_heat": 2.5}, {"branch": 2, "at": "q = (0, 0, 1/5)", "equivalent_wavevectors": 2, "frequency_cm-1": 27, "speed_km_per_s": 3.1, "lifetime_ps": 46, "percent_of_heat": 2.4}, {"branch": 3, "at": "q = (0, 1/7, 0)", "equivalent_wavevectors": 2, "frequency_cm-1": 41, "speed_km_per_s": 4.5, "lifetime_ps": 18, "percent_of_heat": 2.2}], "heat_capacity_weighted_anharmonic_linewidth_percent_of_frequency": 2.8, "cubic_forces_at_classical_thermal_displacements_percent_of_harmonic": 16, "four_phonon_percent_of_heat_carrying_phonons_scattering": 6, "tunnelling_percent_of_conductivity": 11}, "structure": {"cell": {"a": 5.583, "b": 5.652, "c": 9.673, "beta": 125.22}, "sites": [["La", "4e", 0.2594, 0.0451, 0.7496], ["Zn", "2a", 0, 0, 0], ["Pd", "2d", 0.5, 0, 0.5], ["O", "4e", 0.169, 0.0186, 0.253], ["O", "4e", 0.2573, 0.7064, 0.0448], ["O", "4e", 0.3409, 0.213, 0.0456]], "relaxed_in": "r²SCAN", "starting_structure": "a calculated one from the Alexandria database"}, "ground_state": {"method": "r²SCAN", "program": "dft", "energy_above_hull_meV_per_atom": 0, "magnetic_order": "none"}, "notes_on_the_results": {"notes": ["The direction of the lowest principal value lies along b.", "The conductivity would be 5% higher without four-phonon scattering, and unchanged in the relaxation-time approximation.", "Our own correction for the longest sound waves, which phono3py's mesh samples poorly, gives 16% of the conductivity.", "The grains' walls are taken to scatter every phonon. The conductivity in grains includes 0.45 W/(m K) of tunnelling, which was calculated again with the walls' scattering added to the modes' widths. The values by axis within one grain include tunnelling.", "Tunnelling isn't calculated again for the mean values without four-phonon scattering and with one isotope of each element, but is held at 0.44 W/(m K).", "By the fitted force constants, the lowest optical mode at Γ is 80 cm⁻¹, with 87% of its kinetic energy on La; and the lowest mode of the waves that double the cell, at q = (0, 0, 1/2), is 59 cm⁻¹, moving the atoms mostly along a, with 63% of its kinetic energy on La, 13% on O, 13% on Pd and 10% on Zn. A mode can be low because its atoms are heavy, so these shares needn't show which atom is held most loosely.", "A separate calculation of its harmonic spectrum, by frozen waves, found no imaginary mode at its own wavevectors."]}, "run_times": {"this_property": ["Drawing of randomly displaced supercells: 3 s on 4 vCPUs (AMD EPYC).", "r²SCAN single point, 74 runs: from 8 s (60 atoms, 6 k-points) to 40 s (100 atoms, 12 k-points) on 16 vCPUs, summing to 24 min.", "r²SCAN DFPT permittivity and Born charges with their ground state (20 atoms, 75 k-points, further k-points of its own for the field's response): 30 s on 16 vCPUs (AMD EPYC).", "phono3py and FourPhonon, phonon Boltzmann transport with three-phonon scattering and randomly sampled four-phonon processes, after a fit of force constants to given forces (20 atoms, 315 three-phonon q-points): 5.7 min on 16 vCPUs (AMD EPYC).", "Together these used 8.0 vCPU-hours."]}}